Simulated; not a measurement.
{"formula": "C17H16O4S", "space_group": "Cc", "property": "effective masses", "method": {"name": "r²SCAN+rVV10 without spin–orbit coupling or phonons, as the bare bands' conductivity masses, averaged over each edge's carriers at 300 K", "program": "The DFT code and BoltzTraP2 26.3.1"}, "notes": ["A carrier's mass is the harmonic mean over directions.", "The distance to the next band is the least at one k-point, among the states within 0.1 eV of the edge.", "A density-of-states mass gives the effective density of states at 300 K, and can lie under the conductivity mass where a band isn't parabolic.", "Values are capped at 50 mₑ. A heavier mass is only rough, and the interpolation's noise can make it far too light.", "Coordinates of k are in the reciprocal axes of the conventional cell.", "The remaining notes are on the crystal's structure and ground state.", "In a crystal of molecules, the gap in r²SCAN+rVV10 was typically 35 to 45% narrower than by G₀W₀ in our tests."], "caution": "Some of these results are doubtful; see the notes after them.", "values": {"electron_mass_mₑ": 13, "electron_masses_by_direction_mₑ": {"along b": 6.1, "at 16° from c": 26, "at 16° from the normal to the bc plane": 44}, "electron_density_of_states_mass_mₑ": 12, "effective_density_of_conduction_states_at_300_K_per_cm3": 1.1e+21, "conduction_bottom_at": "near k = (0, 0.4, 0)", "distance_to_the_next_conduction_band_eV": 0.0, "hole_mass_mₑ": "over 50", "hole_masses_by_direction_mₑ": {"along b": "over 50", "at 16° from [10−1]": "over 50", "at 21° from [101]": "over 50"}, "hole_density_of_states_mass_mₑ": 22, "effective_density_of_valence_states_at_300_K_per_cm3": 2.6e+21, "valence_top_at": "Γ", "distance_to_the_next_valence_band_eV": 0.0}, "structure": {"cell": {"a": 16.872, "b": 10.538, "c": 8.667, "beta": 107.88}, "sites": [["C", "4a", 0, 0.0048, 0], ["C", "4a", 0.0051, 0.3438, 0.1079], ["C", "4a", 0.0228, 0.4733, 0.1177], ["C", "4a", 0.0585, 0.0909, 0.1256], ["C", "4a", 0.0996, 0.1224, 0.6729], ["C", "4a", 0.1378, 0.011, 0.1773], ["C", "4a", 0.1503, 0.2783, 0.5034], ["C", "4a", 0.1539, 0.2295, 0.6547], ["C", "4a", 0.2047, 0.3738, 0.49], ["C", "4a", 0.2124, 0.2777, 0.7933], ["C", "4a", 0.2637, 0.4203, 0.6281], ["C", "4a", 0.2675, 0.3719, 0.7796], ["C", "4a", 0.3522, 0.2264, 0.2145], ["C", "4a", 0.3771, 0.1136, 0.6663], ["C", "4a", 0.3949, 0.0157, 0.1744], ["C", "4a", 0.4315, 0.1993, 0.6318], ["C", "4a", 0.4678, 0.06, 0.1496], ["H", "4a", 0.0327, 0.1007, 0.2267], ["H", "4a", 0.0799, 0.5077, 0.0993], ["H", "4a", 0.0803, 0.1357, 0.7813], ["H", "4a", 0.1039, 0.2436, 0.3958], ["H", "4a", 0.1784, 0.0345, 0.2983], ["H", "4a", 0.2003, 0.4116, 0.3713], ["H", "4a", 0.2147, 0.2406, 0.9113], ["H", "4a", 0.2366, 0.0447, 0.1111], ["H", "4a", 0.3073, 0.4935, 0.6196], ["H", "4a", 0.3143, 0.4082, 0.886], ["H", "4a", 0.2995, 0.27, 0.2417], ["H", "4a", 0.3201, 0.1467, 0.6855], ["H", "4a", 0.3565, 0.2611, 0.0983], ["H", "4a", 0.4094, 0.2485, 0.3103], ["H", "4a", 0.415, 0.2989, 0.6219], ["H", "4a", 0.4828, 0.16, 0.1554], ["O", "4a", 0.0241, 0.1166, 0.5337], ["O", "4a", 0.178, 0.024, 0.0576], ["O", "4a", 0.3366, 0.0928, 0.2069], ["O", "4a", 0.4414, 0.4673, 0.3852], ["S", "4a", 0.0775, 0.2454, 0.0553]], "relaxed_in": "r²SCAN+rVV10", "starting_structure": "a measured one from the Crystallography Open Database"}, "ground_state": {"method": "r²SCAN+rVV10", "program": "dft", "energy_above_hull_meV_per_atom": 206, "magnetic_order": "none"}, "notes_on_the_results": {"notes": ["Holes, whose edge lies at Γ: 62 mₑ along b, 110 at 16° from [10−1] and 250 at 21° from [101], with a harmonic mean of 100. Their density-of-states mass, with all bands and valleys, is 22.0 mₑ. At the edge's own wavevector, the next band lies 0.03 eV lower. Among the states within 0.1 eV of the edge, that vertical distance falls to zero.", "HSE06 puts the conduction bottom near k = (0, 0.33, 0), so the electrons' masses may differ from these.", "HSE06 puts the valence top near k = (0.61, 0, −0.43), so the holes' masses may differ from these.", "The remaining notes are on the crystal's structure and ground state.", "Its volume ends 6% smaller than in the measured structure from which it began. The calculation leaves out thermal and zero-point expansion."], "on_the_method": {"known_error": "We have no test on crystals of molecules or on bands as narrow as its electrons' and holes', whose masses depend strongly on the functional, and whose real carriers often hop as small polarons."}}, "run_times": {"this_property": ["r²SCAN+rVV10 single point with band energies, 5 runs (76 atoms, 18 k-points): from 8 s (bands at 1 k-point) to 2.6 min (bands at 320 k-points) on 16 vCPUs (AMD EPYC), summing to 6.7 min.", "BoltzTraP2, band interpolation and Boltzmann transport (76 atoms, 10 bands, 153 irreducible k-points): 3 s on 4 vCPUs (AMD EPYC).", "Together these used 1.8 vCPU-hours."]}}